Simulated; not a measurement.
{"formula": "ScIr3", "space_group": "I4/mmm", "property": "plasma frequency and Fermi velocity", "method": {"name": "r²SCAN", "program": "The DFT code and BoltzTraP2 26.3.1", "known_error": "In our tests on 28 metals, its plasma frequencies missed the measured ones by 13% in the median and were mostly too high, most of all in the magnets Fe and FeSn, at 1.7 and 2.6 times the measured."}, "notes": ["BoltzTraP2 interpolated the bands from 1066 irreducible k-points. The sums over the Fermi surface are at 300 K, without spin–orbit coupling. The plasma frequency is Drude's, unscreened. All electrons are taken to have one mean free path λ, which isn't calculated. Correlations that make electrons heavier are left out."], "caution": "The crystal's structure or ground state is in some doubt; see the notes after the results.", "values": {"plasma_frequency_eV": 4.65, "rms_fermi_velocity_1e5_m_per_s": 4.4, "resistivity_times_mean_free_path_1e-16_ohm_m2": 11.1, "lowest_plasma_frequency_eV": 3.09, "highest_plasma_frequency_eV": 5.26, "resistivity_times_mean_free_path_along_best_axis_1e-16_ohm_m2": 8.7, "resistivity_times_mean_free_path_along_worst_axis_1e-16_ohm_m2": 25.0}, "structure": {"cell": {"a": 3.908, "c": 15.793}, "sites": [["Sc", "4e", 0, 0, 0.1195], ["Ir", "4c", 0, 0.5, 0], ["Ir", "4d", 0, 0.5, 0.25], ["Ir", "4e", 0, 0, 0.3726]], "relaxed_in": "r²SCAN", "starting_structure": "a calculated one from the Alexandria database"}, "ground_state": {"method": "r²SCAN", "program": "dft", "energy_above_hull_meV_per_atom": 32, "magnetic_order": "none"}, "notes_on_the_results": {"notes": ["The plasma frequency is 5.26 eV in the ab plane and 3.09 along c, with a root mean square of 4.65. On their own k-mesh, these sums have 0.64 states per eV and atom at the Fermi level.", "The resistivity times λ is 8.70 × 10⁻¹⁶ Ω m² in the ab plane and 25.0 along c, with a harmonic mean of 11.1.", "The remaining notes are on the crystal's structure and ground state.", "Another structure of this formula, one from the Materials Project in space group Pm-3m, lies 25 meV per atom below the crystal."]}, "run_times": {"this_property": ["r²SCAN single point with band energies, 2 runs (8 atoms, 400 k-points): 10 s (bands at 65 k-points) and 24 s (bands at 161 k-points) on 4 vCPUs.", "r²SCAN single point with band energies, 5 runs (8 atoms, 400 k-points): from 9 s (bands at 387 k-points) to 13 s (bands at 320 k-points) on 16 vCPUs, summing to 58 s.", "BoltzTraP2, band interpolation and Boltzmann transport, 4 runs (8 atoms, 10 bands): from 5 s (65 irreducible k-points) to 13 s (1,066 irreducible k-points) on 4 vCPUs (Intel Xeon), summing to 30 s.", "Together these used 20 vCPU-minutes."]}}